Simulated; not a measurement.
{"formula": "Hf2RuIr", "space_group": "Cmcm", "property": "electric field gradients and quadrupole couplings", "method": {"name": "r²SCAN", "program": "dft", "known_error": "These runs use's own PAW data, which differ from the ground state's."}, "notes": ["The gradients are for atoms at rest. Vzz is the tensor's principal value of largest size. A coupling is the size of eQVzz/h, for the isotope's tabulated quadrupole moment Q (Stone, IAEA, INDC(NDS)-0833, 2021). A site's number counts its element's sites in the structure's order.", "Spin–orbit coupling is left out, which can move the gradients at and beside Hf and Ir. In our tests it moved some heavy elements' by next to nothing, and Bi's in Bi₂Se₃ by over half."], "caution": "Some of these results are doubtful; see the notes after them.", "structure": {"cell": {"a": 3.206, "b": 19.562, "c": 4.457}, "sites": [["Hf", "4c", 0, 0.0582, 0.25], ["Hf", "4c", 0, 0.8083, 0.25], ["Ru", "4c", 0, 0.4409, 0.25], ["Ir", "4c", 0, 0.6695, 0.25]], "relaxed_in": "r²SCAN", "starting_structure": "a calculated one from the Open Quantum Materials Database"}, "values": {"sites": {"Hf1": {"Vzz_1e21_V_per_m2": -6.03, "asymmetry": 0.15, "isotope": "177Hf", "quadrupole_coupling_size_MHz": 491, "highest_NQR_line_MHz": 105}, "Hf2": {"Vzz_1e21_V_per_m2": -7.66, "asymmetry": 0.19, "isotope": "177Hf", "quadrupole_coupling_size_MHz": 624, "highest_NQR_line_MHz": 133}, "Ru": {"Vzz_1e21_V_per_m2": 4.28, "asymmetry": 0.48, "isotope": "101Ru", "quadrupole_coupling_size_MHz": 47.7, "highest_NQR_line_MHz": 13.7}, "Ir": {"Vzz_1e21_V_per_m2": 18.3, "asymmetry": 0.41, "Vzz_axis": "along a", "isotope": "191Ir", "quadrupole_coupling_size_MHz": 361, "highest_NQR_line_MHz": 185}}}, "ground_state": {"method": "r²SCAN", "program": "dft", "energy_above_hull_meV_per_atom": 51, "magnetic_order": "none"}, "notes_on_the_results": {"notes": ["By Löwdin's projections in the DFT code, Ir's d orbitals hold 8.01 electrons, and dxy + dx²−y² − (dxz + dyz)/2 − dz² is +0.04, with z along the axis of Vzz. These counts move charge from anions to cations, so they compare only between sites with like neighbours, and to about 0.03 electron. A positive imbalance makes Vzz more positive, but uneven p orbitals, which aren't counted, often outweigh it.", "The gradient at Ir is less sure than the known error says.", "At Hf1, Hf2 and Ru, a coarser mesh of k-points may change the gradient by up to a quarter, or by 0.04 × 10²¹ V/m² where it is small."]}, "run_times": {"this_property": ["r²SCAN single point with electric field gradients (8 atoms, 2,750 k-points): 36 s on 16 vCPUs (Intel Xeon).", "r²SCAN single point with electric field gradients on a coarser k-mesh as a check (8 atoms, 1,440 k-points): 1.7 min on 4 vCPUs (Intel Xeon).", "r²SCAN single point (8 atoms, 630 k-points): 70 s on 4 vCPUs (Intel Xeon).", "Together these used 21 vCPU-minutes."]}}